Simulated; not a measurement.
{"formula": "Ba2Ag4In3Sn", "space_group": "P-4m2", "property": "surface energy and work function", "of": {"face": "(0 0 1)", "terminations": ["In, with 2 Ag at 1.37 Å beneath it as cut", "Ba, with Ag at 1.35 Å beneath it as cut"]}, "method": {"name": "r²SCAN on a slab", "program": "dft", "known_error": "In our r²SCAN tests, work functions were 0.2 eV too low on average and up to 0.7 (37 faces of 16 crystals), and five elements' mean surface energies within 21% of measurement; compounds' are untested."}, "notes": ["The surface stress is rough: in our test on one face of a metal, it went from 0.8 to 1.9 N/m with the mesh and the thickness.", "The cut breaks 16.9 Ba–Ag (3.73 Å), 16.9 Ba–In (3.74 Å) and 4.2 Ag–In (2.81 Å) bonds per nm², for the two new faces together.", "The slab's two sides differ, so its energy and stress are their means, and any pair of numbers is in the order of the terminations.", "The slab is bare and stoichiometric. A learned potential (PET-OMat) chose its cut and starting positions, from which r²SCAN relaxed it, with its middle held. A reconstruction may have been missed, and no other thickness was tried.", "The values leave out spin–orbit coupling."], "structure": {"cell": {"a": 4.862, "c": 11.427}, "sites": [["Ba", "2g", 0, 0.5, 0.2479], ["Ag", "1a", 0, 0, 0], ["Ag", "1b", 0.5, 0.5, 0], ["Ag", "2g", 0, 0.5, 0.6341], ["In", "1c", 0.5, 0.5, 0.5], ["In", "2g", 0, 0.5, 0.8804], ["Sn", "1d", 0, 0, 0.5]], "relaxed_in": "r²SCAN", "starting_structure": "a calculated one from the Alexandria database", "slab": {"atoms": 10, "thickness_A": 11.4, "surface_cell": {"a": 4.86, "b": 4.86, "gamma": 90.0}}}, "values": {"mean_surface_energy_J_per_m2": 0.79, "work_function_eV": [3.97, 2.01], "mean_tensile_surface_stress_averaged_over_directions_N_per_m": 0.1, "outer_atoms_move_out_from_slab_middle_A": [{"In": -0.05}, {"Ba": -0.26}]}, "ground_state": {"method": "r²SCAN", "program": "dft", "energy_above_hull_meV_per_atom": 48, "magnetic_order": "none"}, "notes_on_the_results": {"notes": ["Another cut of this face gives 0.78 J/m², as the mean of its two sides."]}, "run_times": {"this_property": ["The learned potential PET-OMat, first guess at the structure, which DFT may not use (10 atoms): 14 s on 4 vCPUs (AMD EPYC).", "The learned potential PET-OMat, screening and relaxations of candidate slabs, 3 runs (at most 112 atoms): from 26 s (1 face) to 4.6 min (13 faces) on 16 vCPUs (Intel Xeon), summing to 5.5 min.", "r²SCAN relaxation in a fixed cell, 4 runs (cell with vacuum): from 40 s (10 atoms, 64 k-points, 4 steps) to 4.5 min (40 atoms, 18 k-points, 8 steps) on 16 vCPUs (Intel Xeon), summing to 8.1 min.", "r²SCAN single point, 7 runs: from 24 s (10 atoms, 840 k-points) to 2.2 min (40 atoms, 40 k-points, cell with vacuum) on 16 vCPUs (Intel Xeon), summing to 7.5 min.", "r²SCAN single point (10 atoms, 144 k-points, cell with vacuum): 2.5 min on 4 vCPUs (Intel Xeon).", "Together these used 5.8 vCPU-hours.", "These runs were for 4 cuts of its faces together."]}}